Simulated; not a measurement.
{"formula": "K2VF6", "space_group": "C2/m", "property": "orbital make-up of the electronic states", "method": {"name": "r²SCAN+U (U = 1 eV on V), with Löwdin's projections of the states", "program": "our DFT code", "known_error": "In our tests on eleven compounds of Cr to Ni, VASP's U, which acts on other orbitals than our DFT code's, gave the d states 1 to 9 points more of the valence edge, in one made the lowest empty state another band's, and moved the d states' centre up by up to 0.4 eV and the anion's p down by up to 0.6 in the five where those were compared, while another choice of orbitals often changes a share by 10 to 60% of itself."}, "notes": ["Our DFT code projects the states on free atoms' orbitals, made orthogonal by Löwdin's method, and our own script averages over energy, so counts and shares are approximate.", "A shell's centre is the mean energy of the middle 80% of its filled states, over all its element's atoms, and its marks are the means around their 10% and 90% points. Its count includes its share of the bonds, so a formally empty shell has one too.", "What a shell has below the lowest energy that is counted, as in the 2s bands of N, O and F, is left out, so its count can be short.", "Energies are from the valence-band top, and states are counted down to −12 eV, or −17 for K 3p. A shell may have gaps between its marks, so its centre is a mean and needn't be a level. Weight in a distant band can pull a mark far out, and the centre too.", "The U lowers the filled states of the shell that it acts on and raises the empty ones, so these figures depend on its size.", "The shares of the highest filled and the lowest empty state are means over any states that are degenerate with them. Those within 0.3 eV can differ, since a flatter band nearby can outweigh that state.", "The rest of the states lies in shells that aren't named, such as most elements' outer s, or in no orbital, as between the atoms. Most metals' empty p shells aren't projected on, so their neighbours' counts and shares take in part of that weight.", "The remaining notes are on the crystal's structure and ground state.", "In our tests on five chlorides and bromides, the gap in r²SCAN with a U was up to 1.5 eV too narrow. We have tested no fluoride, whose gap may be several eV too narrow.", "r²SCAN+U can choose the wrong magnetic order, or give one to a crystal that really has none.", "A U can give moments to a compound with one d electron that really has none, as it does the metal SrVO₃, and VO₂, whose ions really pair.", "With a U, an order of the d orbitals can distort a crystal far more than it really does."], "caution": "The crystal's structure or ground state is in some doubt; see the notes after the results.", "values": {"filled_shells": {"K 3p": {"electrons_per_atom": 6.0, "centre_eV": -11.83, "lower_mark_eV": -11.9, "upper_mark_eV": -11.7}, "V 3d": {"electrons_per_atom": 2.7, "centre_eV": -4.27, "lower_mark_eV": -5.8, "upper_mark_eV": -0.1}, "F 2p": {"electrons_per_atom": 5.6, "centre_eV": -4.09, "lower_mark_eV": -5.6, "upper_mark_eV": -3.0}}, "shares_within_0.3_eV_of_the_valence_band_top_percent": {"V 3d": 69, "F 2p": 28, "the rest": 2}, "shares_within_0.3_eV_of_the_conduction_band_bottom_percent": {"V 3d": 79, "F 2p": 19, "the rest": 2}, "shares_of_the_highest_filled_state_percent": {"V 3d": 67, "F 2p": 31, "the rest": 2}, "shares_of_the_lowest_empty_state_percent": {"V 3d": 80, "F 2p": 17, "the rest": 3}, "other_spins_edge_below_the_valence_band_top_eV": 2.74, "other_spins_edge_above_the_conduction_band_bottom_eV": 0.71, "top_and_bottom_have_opposite_spins": false}, "structure": {"cell": {"a": 9.886, "b": 5.588, "c": 4.616, "beta": 90.01}, "sites": [["K", "4i", 0.3317, 0, 0.7026], ["V", "2a", 0, 0, 0], ["F", "4i", 0.1586, 0, 0.2207], ["F", "8j", 0.077, 0.2328, 0.7718]], "relaxed_in": "r²SCAN+U (U = 1 eV on V)", "starting_structure": "a calculated one, made by putting other elements into a structure from the Materials Project or the Crystallography Open Database and relaxing it with the learned potential PET-OMat"}, "ground_state": {"method": "r²SCAN+U", "program": "our DFT code", "energy_above_hull_meV_per_atom": 0, "magnetic_order": "ferromagnetic", "kind_of_order_is_decided_in_this_method": false}, "notes_on_the_results": {"notes": ["The highest energy at which K 3p holds most of the states is −11.71 eV, and the next band begins 5.65 eV above that.", "The remaining notes are on the crystal's structure and ground state.", "The crystal's relaxation began in space group P-3m1 with 9 atoms in the primitive cell, and didn't keep that symmetry.", "The magnetic order is undecided, since the lowest states are too close to rank with confidence.", "The electrons with a U may settle in several states, and this is the lowest that a search found in this cell."]}, "run_times": {"this_property": ["Our DFT code, r²SCAN+U single point with density of states (9 atoms, 150 k-points, 12×12×12 k-mesh for the density of states, spin-polarised): 43 s on 16 vCPUs (Intel Xeon)."]}}